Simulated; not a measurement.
{"formula": "La2Au4ZnSn", "space_group": "P-3m1", "property": "optical response and colour of a metal", "method": {"name": "r²SCAN", "program": "dft", "known_error": "In our tests on 21 metals, its reflectance near 633 nm missed the measured one by 4 percentage points in the median, but by 19 to 28 in copper, TiN and AuAl₂, and in an earlier test by 38 in VN."}, "notes": ["The spectrum is that of independent particles, without local fields or spin–orbit coupling. The free electrons' damping isn't calculated, but taken as 0.1 eV. The transitions between bands are smeared by 0.1 eV, and their lifetimes, which would smooth peaks and dips, are left out.", "A reflectance is a flat surface's at normal incidence, and the colour is that of its mirror reflection in daylight. They and ε are means over polarisations. The film is free-standing and has that mean ε, and the sunlight is AM1.5G. The sphere is far smaller than the wavelength, and a value for a range is a mean over photon energy.", "r²SCAN puts the filled d bands of Au too high, so any transitions from them begin too low, in a true metal by some tenths of an eV. r²SCAN misplaces the f levels of La, so the transitions from or to them are unreliable.", "The lowest plasmon is taken as the first energy at which ε₁ rises through zero with an ε₂ under 2, or under 5 if that zero is sharp. The strongest peak of energy loss can lie far higher. Over 8 eV ε₁ often grazes zero, so the plasmon can be many eV wide, and another zero could have counted. Its energy hasn't been tested against measurement."], "structure": {"cell": {"a": 4.721, "c": 9.622}, "sites": [["La", "2d", "1/3", "2/3", 0.2493], ["Au", "2d", "1/3", "2/3", 0.6069], ["Au", "2d", "1/3", "2/3", 0.9275], ["Zn", "1a", 0, 0, 0], ["Sn", "1b", 0, 0, 0.5]], "relaxed_in": "r²SCAN", "starting_structure": "a calculated one from the Open Quantum Materials Database"}, "values": {"unscreened_plasma_energy_of_free_electrons_eV": 4.27, "least_unscreened_plasma_energy_over_polarisations_eV": 3.58, "polarisation_of_plasmon_and_onset": "across c", "lowest_plasmon_eV": 11.69, "interband_onset_eV": null, "reflectance_percent": {"450 nm": 45, "550 nm": 53, "633 nm": 52, "650 nm": 53}, "permittivity_at_633_nm": {"ε1": -2.7, "ε2": 14}, "interband_ε2": {"0.5 eV": 63, "0.75 eV": 46, "1 eV": 33, "1.25 eV": 18, "1.5 eV": 14, "2 eV": 14, "3 eV": 10, "5 eV": 6.8}, "plasmonic_quality_−ε1/ε2_at_633_nm": 0.19, "colour_CIELAB": {"L*": 77, "a*": 0, "b*": 7, "C*": 7}, "sunlight_absorbed_by_an_opaque_piece_percent": 40, "daylight_through_a_10_nm_film_percent": 35, "width_of_hyperbolic_range_eV": 0.0, "absorption_of_a_small_sphere_in_water_um2_per_um3": {"400 to 700 nm": 22, "700 to 1350 nm": 6.7}, "mean_interband_ε2_from_800_to_2500_nm": 32}, "ground_state": {"method": "r²SCAN", "program": "dft", "energy_above_hull_meV_per_atom": 59, "magnetic_order": "none"}, "notes_on_the_results": {"notes": ["The free electrons' plasma energy is 4.27 eV (4.6 across c and 3.6 along c). The plasmon is given for light polarised across c, where the crystal conducts best. That polarisation's ε₁ first rises through zero at 3.17 eV, but with an ε₂ of 7.5 that is too damped to count as a plasmon. The lowest zero that is sharp, or has little loss, is the plasmon at 11.69 eV.", "For light polarised across c, the ε₂ of the transitions between bands is already over 1 at 0.3 eV, the lowest energy that is looked at, so no onset is given. A clear window, in which it stays under 1 just above the plasmon, is looked for only where the plasmon lies under 5 eV.", "At 633 nm, by axis, ε is −4.6 + 15i across c and 1.0 + 13i along c. Depending on the polarisation, it reflects 56% across c and 46% along c, a contrast of 10 points.", "The absorption of a small sphere of it in water has no strong, clear peak between 0.5 and 5 eV, but rises to 64 μm² per μm³ by 5 eV. The sphere's plasmon needs ε₁ near −3.5 and a small ε₂.", "From 5.13 eV to 6.36 eV, ε₁ is negative for one polarisation and positive for another, and that is the widest of several such stretches. But to count as hyperbolic it has to be larger in size than ε₂ in both, and no such range is 0.05 eV wide. Within that stretch it comes nearest at 5.93 eV, where ε is −1.6 + 7.0i across c and 1.3 + 5.8i along c."]}, "run_times": {"this_property": ["r²SCAN single point with independent-particle optics (8 atoms, 405 k-points, 140 bands, k·p interpolation between the k-points): 93 s on 4 vCPUs (AMD EPYC)."]}}